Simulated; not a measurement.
{"formula": "Ti2Pt2GaSb", "space_group": "I-42d", "property": "elastic stiffness", "method": {"name": "r²SCAN, from the stresses under strains of about 1% with the atoms relaxed, at 0 K", "program": "dft", "known_error": "In our tests of r²SCAN on semiconductors and insulators without moments, the bulk modulus was typically 6% from the measured one (167 crystals), and the shear modulus 4%, mostly too high (57)."}, "notes": ["The constants are the independent ones, in Voigt's notation, with x along a and y in the plane of a and b.", "The first three moduli are a polycrystal's, as Hill's means of Reuss's and Voigt's bounds, and they give the sound speeds and the Debye temperature. The hydrostatic bulk modulus is a single crystal's, in the limit of zero pressure. The minimum conductivity is Cahill's estimate of what vibrations alone would carry in the same solid fully disordered, at high temperature, and isn't the crystal's.", "An elastically stable crystal can still have unstable vibrations.", "The values leave out spin–orbit coupling.", "The remaining notes are on the crystal's structure and ground state.", "In an intermetallic compound, boride, carbide or silicide of a transition metal, the gap in r²SCAN can be too wide as well as too narrow.", "With spin–orbit coupling a gap in r²SCAN is usually too narrow, so it needn't be nearer the real one than the gap without."], "values": {"bulk_modulus_GPa": 153, "shear_modulus_GPa": 61.7, "young_modulus_GPa": 163, "poisson_ratio": 0.32, "elastically_stable": true, "elastic_constants_GPa": {"C11": 214, "C12": 123, "C13": 122, "C33": 211, "C44": 75.6, "C66": 75.5}, "density_g_per_cm3": 9.99, "hydrostatic_bulk_modulus_GPa": 153, "bulk_modulus_bounds_GPa": [153, 153], "shear_modulus_bounds_GPa": [59.8, 63.6], "universal_anisotropy_index": 0.31, "bulk_over_shear_modulus": 2.47, "young_moduli_along_x_y_z_GPa": [124, 124, 124], "linear_compressibilities_along_x_y_z_per_TPa": [2.15, 2.15, 2.26], "longitudinal_sound_speed_km_per_s": 4.85, "transverse_sound_speed_km_per_s": 2.48, "mean_sound_speed_km_per_s": 2.78, "debye_temperature_K": 312, "minimum_lattice_thermal_conductivity_W_per_m_K": 0.77}, "structure": {"cell": {"a": 6.087, "c": 12.15}, "sites": [["Ti", "8c", 0, 0, 0.2438], ["Pt", "8d", 0.2412, 0.25, 0.125], ["Ga", "4a", 0, 0, 0], ["Sb", "4b", 0, 0, 0.5]], "relaxed_in": "r²SCAN", "starting_structure": "a calculated one from the Open Quantum Materials Database"}, "ground_state": {"method": "r²SCAN", "program": "dft", "energy_above_hull_meV_per_atom": 0, "magnetic_order": "none"}, "run_times": {"this_property": ["r²SCAN relaxation in a fixed cell for the elastic constants, 5 runs (12 atoms, 245 k-points): from 12 s (1 step) to 55 s (4 steps) on 16 vCPUs (AMD EPYC), summing to 2.8 min."]}}